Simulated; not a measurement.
{"material": "amorphous Ge₁₁Se₈₁S₈", "family": "infrared chalcogenide glasses", "design": {"base": "Se", "second": "Ge", "second_percent": 11, "third": "S", "third_percent": 8, "fourth": null, "fourth_percent": 0}, "nominal_atomic_percent": {"Ge": 11.0, "S": 8.0, "Se": 81.0}, "method": "One cell of this glass, which learned potentials quenched from the melt and DFT then relaxed. One cell's values scatter about the glass's. The melts were cooled under a load, which was chosen to bring six trial glasses near their measured densities. So fast a quench leaves more disorder than a real glass has, and the composition may really crystallise or unmix. VASP then calculated the cells in r²SCAN+rVV10 at one k-point, without spin. A cell counts as relaxed if no force is over 0.15 eV/Å. A learned potential proposes how the ions follow a strain or a field, and directions in which it slides are pinned. That can leave one cell's modulus a fifth too high. The moduli are Voigt's averages, an upper bound. Neighbours are counted within 0.4 Å of the sum of their covalent radii but not across four-membered rings, and their means are over the atoms. The mean bond length averages each kind of bond's median. The formation energy is from the elements' crystals and molecules, whose runs had their own cutoff and k-meshes, with no correction. The electrons' responses are plain r²SCAN's. The spectrum is of independent electrons on a finer mesh, with the empty bands raised by HSE06's shift. Tauc's line is fitted where α is 100,000 to 400,000 per cm. The index is at 1550 nm, from that spectrum alone. The index leaves out the defects' absorption, below the Tauc gap or under 0.25 eV in r²SCAN. A nearly gapless cell's index can be a fifth from the others'.", "check_against_measurements": {"summary": "Against measurements on chalcogenide films and glasses, this method's mean error, and its root-mean-square error in a change, were: density 3% low and 4% (32 cases, and 1 with no value); Young's modulus 14% low and 20% (32 cases); index 7% high and 11% (18 cases); dielectric constant κ 4% high and 24% (8 cases, and 2 with no value); Tauc gap 22% low and 29% (27 cases). Over amorphous materials of all sorts, they were 1% high and 2% for 50 bond lengths, and 1% high and 13% for 53 coordination numbers. Between like materials the Tauc gap did no better than predicting no change. There were too few cases to judge dielectric constant κ. No formation energy or thermal conductivity was compared.", "properties": {"density": {"bar": "met", "least_change_taken_as_resolved": "10%"}, "Young's modulus": {"bar": "missed, with an error in a change of 20%, against a bar of 13% and 44% for predicting no change", "least_change_taken_as_resolved": "22%"}, "refractive index": {"bar": "missed, with an error in a change of 11%, against a bar of 3.5% and 22% for predicting no change", "least_change_taken_as_resolved": "13%"}, "mean bond length": {"bar": "missed, with an error in a change of 2.7% among films, against a bar of 2% and 22% for predicting no change", "least_change_taken_as_resolved": "4%"}, "mean coordination number": {"bar": "missed, with an error in a change of 13% (15% among films), against a bar of 10% and 69% for predicting no change", "least_change_taken_as_resolved": "17%"}}, "failed": {"Tauc gap, between like materials": "an error in a change of 29%, against a bar of 9% and 24% for predicting no change"}}, "atoms_in_the_cell": {"Ge": 11, "S": 8, "Se": 81}, "density_g_per_cm3": 3.994, "youngs_modulus_gpa": 10.717, "mean_coordination": 2.22, "mean_bond_length_angstrom": 2.346, "formation_energy_ev_per_atom": -0.011, "static_dielectric_constant": 7.133, "refractive_index": 2.456, "tauc_gap_ev": 1.733, "bulk_modulus_gpa": 10.444, "shear_modulus_gpa": 4.032, "electronic_dielectric_constant": 6.073, "hse06_gap_between_levels_at_gamma_ev": 2.029, "failures": [], "structure_from_the_learned_potential": {"cubic_cell_side_angstrom": 14.493, "positions_angstrom": {"Ge": [[14.357, 13.686, 5.502], [11.794, 13.619, 3.058], [0.142, 7.862, 8.086], [10.271, 12.612, 0.096], [12.905, 5.084, 3.583], [1.925, 5.685, 3.488], [0.193, 10.679, 5.925], [8.072, 9.541, 8.303], [4.05, 13.533, 11.066], [10.055, 1.529, 5.157], [7.479, 10.549, 13.955]], "S": [[12.674, 0.009, 10.39], [8.707, 3.982, 7.184], [10.428, 7.851, 10.344], [0.318, 0.771, 7.019], [13.564, 0.295, 3.712], [11.999, 9.157, 10.255], [1.743, 0.645, 1.041], [1.813, 6.943, 13.153]], "Se": [[4.004, 11.511, 12.358], [4.775, 10.008, 2.037], [7.853, 2.672, 10.878], [8.232, 1.889, 6.687], [11.634, 6.934, 2.791], [7.794, 1.161, 2.749], [1.56, 11.275, 10.06], [9.5, 7.626, 8.351], [3.4, 6.235, 0.124], [4.488, 8.216, 3.504], [1.218, 9.736, 0.318], [14.439, 3.726, 12.144], [12.558, 12.369, 10.755], [5.195, 4.688, 8.976], [1.425, 5.864, 8.215], [9.09, 10.524, 12.188], [3.808, 4.585, 4.487], [4.697, 13.687, 2.951], [7.779, 6.898, 12.898], [3.597, 3.95, 14.086], [4.425, 13.997, 6.584], [1.566, 12.205, 4.769], [5.732, 11.593, 3.517], [11.976, 2.631, 6.073], [12.568, 0.6, 12.59], [3.665, 8.05, 9.867], [12.328, 11.382, 0.22], [7.419, 12.765, 7.425], [12.623, 8.128, 6.784], [1.063, 4.807, 1.406], [6.449, 13.716, 10.994], [13.923, 8.062, 10.366], [9.372, 11.471, 7.83], [7.369, 0.016, 9.002], [10.311, 3.996, 8.703], [3.596, 0.648, 14.296], [5.684, 0.309, 4.722], [13.059, 12.193, 6.802], [0.5, 13.494, 0.379], [7.749, 7.876, 3.126], [8.56, 11.539, 1.354], [6.724, 2.286, 1.035], [1.836, 2.069, 6.07], [8.592, 8.804, 5.054], [2.575, 13.241, 9.219], [9.063, 1.606, 12.644], [11.212, 4.654, 5.181], [1.711, 9.43, 7.243], [13.222, 7.975, 1.389], [0.21, 5.412, 5.072], [1.914, 11.694, 1.233], [9.066, 4.617, 10.605], [3.716, 1.567, 7.378], [11.37, 6.111, 13.327], [4.11, 3.231, 10.543], [11.897, 8.3, 13.982], [9.53, 2.743, 3.194], [2.146, 8.048, 3.675], [12.258, 11.306, 2.575], [13.692, 3.46, 2.069], [2.443, 8.977, 12.781], [6.564, 8.363, 14.281], [0.129, 11.901, 11.778], [7.283, 0.737, 13.853], [12.252, 2.885, 12.466], [7.519, 5.52, 3.594], [5.535, 6.645, 10.137], [14.026, 4.448, 8.467], [6.61, 10.063, 10.122], [10.15, 13.684, 4.803], [5.636, 12.11, 13.971], [10.971, 0.171, 1.083], [5.486, 4.734, 2.793], [9.441, 12.862, 12.371], [13.436, 9.007, 4.776], [2.744, 0.758, 12.111], [6.639, 9.089, 6.466], [9.279, 5.72, 14.291], [5.324, 3.656, 12.509], [4.691, 9.896, 8.778], [0.351, 2.919, 9.987]]}}, "structure_relaxed_by_dft": {"cubic_cell_side_angstrom": 14.579, "positions_angstrom": {"Ge": [[14.447, 13.305, 5.75], [11.842, 13.579, 3.509], [13.744, 7.461, 8.602], [10.302, 12.417, 0.635], [14.02, 4.845, 4.04], [2.69, 5.681, 2.887], [14.296, 10.322, 6.499], [7.735, 9.678, 8.145], [4.568, 13.667, 11.172], [10.355, 1.793, 5.258], [7.263, 10.819, 14.343]], "S": [[12.651, 0.029, 10.651], [9.168, 4.411, 7.156], [9.561, 7.889, 10.557], [0.525, 0.238, 7.271], [13.922, 14.378, 3.836], [11.384, 8.772, 10.693], [1.663, 0.325, 0.791], [1.495, 6.926, 12.315]], "Se": [[4.128, 11.694, 12.456], [5.264, 10.177, 3.069], [8.294, 2.5, 11.025], [8.501, 2.367, 6.68], [12.343, 6.107, 2.95], [7.855, 2.176, 3.118], [2.23, 11.961, 9.442], [8.926, 7.642, 8.455], [3.322, 6.566, 13.633], [3.447, 8.886, 3.958], [0.335, 9.801, 13.994], [0.262, 3.558, 12.64], [13.147, 12.502, 10.719], [5.706, 4.794, 8.85], [0.785, 5.753, 8.288], [8.921, 10.416, 12.687], [4.725, 4.718, 3.664], [3.449, 13.432, 3.448], [7.07, 7.492, 12.915], [3.793, 4.274, 13.666], [5.04, 1.068, 5.805], [1.424, 11.542, 5.383], [5.069, 12.0, 4.459], [12.431, 2.269, 6.266], [12.809, 0.449, 12.883], [3.283, 7.816, 9.077], [12.162, 11.007, 1.112], [7.369, 12.936, 7.367], [11.995, 7.862, 6.985], [1.295, 4.515, 1.299], [6.949, 13.824, 11.104], [12.855, 7.113, 10.776], [9.201, 11.553, 7.947], [7.424, 0.069, 8.952], [10.56, 4.327, 8.864], [3.657, 0.764, 14.428], [4.608, 0.901, 3.525], [12.674, 12.065, 6.746], [0.696, 13.146, 0.033], [8.566, 8.348, 3.012], [8.317, 11.671, 1.74], [7.221, 2.687, 0.962], [1.335, 1.795, 5.863], [8.939, 9.331, 5.063], [3.567, 13.864, 9.026], [9.509, 1.526, 12.827], [12.507, 4.581, 5.878], [0.403, 9.496, 8.629], [13.345, 7.245, 1.088], [1.449, 5.821, 4.887], [1.594, 11.026, 0.905], [9.218, 4.633, 10.772], [3.359, 2.532, 6.677], [10.637, 6.233, 13.412], [4.733, 3.14, 10.234], [11.409, 8.088, 0.14], [10.12, 3.016, 3.257], [2.859, 7.851, 1.916], [11.9, 11.198, 3.439], [0.211, 2.995, 2.741], [1.645, 9.071, 12.076], [6.07, 8.77, 0.02], [0.86, 12.416, 11.306], [7.786, 0.803, 14.217], [12.631, 2.76, 12.899], [8.228, 6.016, 3.325], [5.051, 6.697, 10.061], [14.12, 3.835, 8.906], [5.956, 10.266, 9.629], [10.251, 14.009, 5.231], [5.602, 12.515, 14.128], [11.002, 14.524, 1.502], [6.272, 5.617, 2.107], [9.859, 12.583, 12.885], [13.453, 8.495, 5.248], [3.22, 0.842, 12.13], [6.705, 9.333, 6.052], [8.421, 5.889, 14.039], [5.668, 3.759, 12.317], [4.349, 9.717, 8.034], [0.872, 2.81, 10.497]]}}, "run_times": ["melt and quench on a learned NEP in LAMMPS, and an anneal on PET-MAD-S 1.6, 6 runs (100 atoms): 996 to 1,367 s each on 4 vCPUs (AMD EPYC).", "r²SCAN+rVV10 relaxation in VASP, 6 runs (100 atoms): 640 to 2,615 s each on 16 vCPUs (AMD EPYC, Intel Xeon).", "r²SCAN response to a field in VASP, 4 runs (100 atoms): 1,544 to 3,006 s each on 16 vCPUs (AMD EPYC, Intel Xeon).", "r²SCAN+rVV10 elastic constants in VASP, 6 runs (100 atoms): 796 to 1,632 s each on 16 vCPUs (AMD EPYC, Intel Xeon).", "HSE06 levels in VASP, 4 runs (100 atoms): 184 to 284 s each on 16 vCPUs (AMD EPYC, Intel Xeon).", "r²SCAN optical spectrum in VASP, 4 runs (100 atoms): 645 to 1,592 s each on 16 vCPUs (AMD EPYC, Intel Xeon).", "r²SCAN+rVV10 force constants in VASP, 3 runs (100 atoms): 587 to 847 s each on 16 vCPUs (AMD EPYC, Intel Xeon)."]}